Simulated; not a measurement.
{"formula": "LiWF5", "space_group": "C2/c", "property": "effective masses", "method": {"name": "r²SCAN+U without spin–orbit coupling or phonons, as the bare bands' conductivity masses, averaged over each edge's carriers at 300 K", "program": "The DFT code and BoltzTraP2 26.3.1"}, "notes": ["A carrier's mass is the harmonic mean over directions.", "The distance to the next band is the least at one k-point, among the states within 0.1 eV of the edge.", "Spin–orbit coupling on its heavy atoms can change the masses markedly.", "The moments are held in their order, which a real crystal may have lost at 300 K. Another order, even of nearly the same energy, can halve or double a heavy mass.", "Values are capped at 50 mₑ. A heavier mass is only rough, and the interpolation's noise can make it far too light.", "These masses can depend strongly on the U, and with the same U two codes differed by a quarter in one of our tests. Real carriers in such a crystal may hop as small polarons, which are left out.", "Coordinates of k are in the reciprocal axes of the conventional cell.", "The remaining notes are on the crystal's structure and ground state.", "The gap in r²SCAN+U may be too narrow, but a U on Mo or W can also open a gap in a crystal that is really a metal.", "The magnetic orders were compared without spin–orbit coupling, which is strong on W, and can change which is lowest.", "r²SCAN+U can choose the wrong magnetic order, or give one to a crystal that really has none."], "caution": "Some of these results are doubtful; see the notes after them.", "structure": {"cell": {"a": 8.384, "b": 6.814, "c": 7.876, "beta": 119.2}, "sites": [["Li", "4e", 0, 0.4469, 0.25], ["W", "4a", 0, 0, 0], ["F", "4e", 0, 0.912, 0.25], ["F", "8f", 0.0325, 0.2719, 0.4499], ["F", "8f", 0.2374, 0.4613, 0.8562]], "relaxed_in": "r²SCAN+U (U = 3 eV on W)", "starting_structure": "a calculated one from the Alexandria database"}, "values": {"electron_mass_mₑ": 28, "electron_masses_by_direction_mₑ": {"along a": 16, "along b": 22, "normal to the ab plane": "over 50"}, "electron_density_of_states_mass_mₑ": 19, "effective_density_of_conduction_states_at_300_K_per_cm3": 2e+21, "conduction_bottom_at": "zone-boundary point k = (0.5, 0.5, 0)", "distance_to_the_next_conduction_band_of_its_spin_eV": 0.93, "hole_mass_mₑ": "over 50", "hole_masses_by_direction_mₑ": {"along c": 31, "normal to the bc plane": "over 50", "along b": "over 50"}, "hole_density_of_states_mass_mₑ": 30, "effective_density_of_valence_states_at_300_K_per_cm3": 4.1e+21, "valence_top_at": "zone-boundary point k = (0.5, 0.5, −0.5)", "distance_to_the_next_valence_band_of_its_spin_eV": 0.05}, "ground_state": {"method": "r²SCAN+U", "program": "dft", "energy_above_hull_meV_per_atom": 11, "magnetic_order": "antiferromagnetic"}, "notes_on_the_results": {"notes": ["Electrons, whose edge lies at the zone-boundary point k = (0.5, 0.5, 0): 16.5 mₑ along a, 22.3 along b and 1300 normal to the ab plane, with a harmonic mean of 28.3. Their density-of-states mass, with all bands and valleys, is 18.7 mₑ. At the edge's own wavevector, the next band of its spin lies 1.10 eV higher. Among the states within 0.1 eV of the edge, that vertical distance falls to about 0.93 eV.", "Holes, whose edge lies at the zone-boundary point k = (0.5, 0.5, −0.5): 31.0 mₑ along c, 270 normal to the bc plane and 280 along b, with a harmonic mean of 76. Their density-of-states mass, with all bands and valleys, is 29.9 mₑ. At the edge's own wavevector, the next band of its spin lies 0.08 eV lower. Among the states within 0.1 eV of the edge, that vertical distance falls to about 0.05 eV.", "The remaining notes are on the crystal's structure and ground state.", "The lowest calculated mixture of competing phases rests on the fitted energy of W, with which that metal's compounds are usually off by 0.1 eV for each of its atoms, and seldom by over 0.3. Alloys and other metal-rich compounds of W are left out in r²SCAN+U, and one of them might lower the mixture."], "on_the_method": {"known_error": "We have no test on magnets or on bands as narrow as its electrons' and holes', whose masses depend strongly on the functional and the U, and whose real carriers often hop as small polarons."}}, "run_times": {"this_property": ["r²SCAN+U single point with band energies, 4 runs (14 atoms, 192 k-points, spin-polarised): from 22 s (bands at 313 k-points) to 46 s (bands at 320 k-points) on 16 vCPUs, summing to 2.4 min.", "BoltzTraP2, band interpolation and Boltzmann transport (14 atoms, 6 bands, 400 irreducible k-points): 5 s on 4 vCPUs (Intel Xeon).", "Together these used 39 vCPU-minutes."]}}